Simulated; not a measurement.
{"formula": "Sr2MgPt4Sn3", "space_group": "P-4m2", "property": "surface energy and work function", "of": {"face": "(1 0 1)", "terminations": ["2 Sr, with PtSn at 1.06 Å beneath it as cut", "MgPt, with PtSn at 0.54 Å beneath it as cut"]}, "method": {"name": "r²SCAN on a slab", "program": "dft", "known_error": "In our r²SCAN tests, work functions were 0.2 eV too low on average and up to 0.7 (37 faces of 16 crystals), and five elements' mean surface energies within 21% of measurement; compounds' are untested."}, "notes": ["The surface stress is rough: in our test on one face of a metal, it went from 0.8 to 1.9 N/m with the mesh and the thickness.", "The cut breaks 14.8 Sr–Pt (3.50 to 3.52 Å), 9.3 Sr–Sn (3.49 to 3.61 Å), 5.6 Pt–Sn (2.67 to 2.69 Å), 5.6 Sr–Mg (3.61 Å), 3.7 Mg–Sn (3.25 Å), 3.7 Pt–Pt (3.25 Å) and 1.9 Mg–Pt (2.69 Å) bonds per nm², for the two new faces together.", "The slab's two sides differ, so its energy and stress are their means, and any pair of numbers is in the order of the terminations.", "The slab is bare and stoichiometric. A learned potential (PET-OMat) chose its cut and starting positions, from which r²SCAN relaxed it, with its middle held. A reconstruction may have been missed, and no other thickness was tried.", "The values leave out spin–orbit coupling."], "structure": {"cell": {"a": 4.592, "c": 10.83}, "sites": [["Sr", "2g", 0, 0.5, 0.2566], ["Mg", "1a", 0, 0, 0], ["Pt", "1c", 0.5, 0.5, 0.5], ["Pt", "1d", 0, 0, 0.5], ["Pt", "2g", 0, 0.5, 0.8699], ["Sn", "1b", 0.5, 0.5, 0], ["Sn", "2g", 0, 0.5, 0.6262]], "relaxed_in": "r²SCAN", "starting_structure": "a calculated one from the Alexandria database", "slab": {"atoms": 30, "thickness_A": 12.7, "surface_cell": {"a": 4.59, "b": 11.76, "gamma": 90.0}}}, "values": {"mean_surface_energy_J_per_m2": 0.92, "work_function_eV": [2.26, 4.09], "mean_tensile_surface_stress_averaged_over_directions_N_per_m": 0.5, "outer_atoms_move_out_from_slab_middle_A": [{"Sr": -0.3}, {"Pt": -0.48, "Mg": -0.25}]}, "ground_state": {"method": "r²SCAN", "program": "dft", "energy_above_hull_meV_per_atom": 26, "magnetic_order": "none"}, "notes_on_the_results": {"notes": ["Another cut of this face gives 0.93 J/m², as the mean of its two sides."]}, "run_times": {"this_property": ["The learned potential PET-OMat, first guess at the structure, which DFT may not use (10 atoms): 11 s on 4 vCPUs (AMD EPYC).", "The learned potential PET-OMat, screening and relaxations of candidate slabs, 3 runs (at most 112 atoms): from 66 s (1 face) to 6.2 min (13 faces) on 16 vCPUs (Intel Xeon), summing to 9.2 min.", "r²SCAN relaxation in a fixed cell, 5 runs (cell with vacuum): from 15 s (10 atoms, 64 k-points, 4 steps) to 66 s (30 atoms, 32 k-points, 5 steps) on 16 vCPUs (AMD EPYC), summing to 3.5 min.", "r²SCAN single point, 8 runs: from 13 s (10 atoms, 864 k-points) to 66 s (30 atoms, 60 k-points, cell with vacuum) on 16 vCPUs, summing to 5.3 min.", "r²SCAN single point (10 atoms, 144 k-points, cell with vacuum): 2.6 min on 4 vCPUs (Intel Xeon).", "Together these used 5.0 vCPU-hours.", "These runs were for 5 cuts of its faces together."]}}